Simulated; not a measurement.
{"property": "XPS core-level shifts at a defect", "host": "silicon", "formula": "Si", "space_group": "Fd-3m", "defect": "Ga on a site of Si next to an interstitial Na", "symbol": "Ga_Si–Na_i(0)", "charge": 0, "series": ["Core-level shifts of Na in silicon", "Core-level shifts of Ga in silicon", "Core-level shifts of the host's atoms around a guest on a site of Si next to an interstitial Na in silicon"], "method": "Every value is calculated by DFT, and not measured, in the plane-wave PAW program VASP 6.6.1. The cell has 216 sites, on a lattice from r²SCAN in our DFT code, with one mean-value k-point, a cutoff of 410 eV, a finer grid for the density than usual and the PAW files Ga_d_GW, Na_pv and Si_GW. The start is the lowest state of this charge in an earlier search of many sites, shapes and spins, in r²SCAN and HSE06. Its relaxation is in the meta-GGA r²SCAN, as a closed shell. That state's bonds, charges and core levels are used to choose at most three atoms, within 5.5 Å of the defect. On that structure, r²SCAN, the screened hybrid HSE06 and the GGA PBEsol give each one's binding energy as the difference of two total energies (ΔSCF), without and with a whole core hole. Its electron leaves the cell, the valence electrons relax, and the atoms and the other core electrons are held. The hole has no spin, and there is no spin–orbit coupling. Such an energy holds a constant of the PAW file, so only its shift is given, from a reference in the same supercell. Our own code aligns each cell with the perfect one by its far atoms' core levels, and takes out the potential of a charged defect's images, as Kumagai and Oba's point charges (Phys. Rev. B 89, 195205) in the crystal's calculated static permittivity. The warm-ups start from neutral atoms' density, which in a charged cell draws a harmless warning from VASP's mixer (BRMIX).", "definitions": "A positive shift is to a higher binding energy. It's that between two peaks of one sample, with one Fermi level, in the limit of few defects. A defect that moves the Fermi level also moves all the peaks together, which isn't counted. A charged defect's own potential is counted, with no screening by free carriers or by a nearby defect of the other sign. The initial-state part is from the Kohn–Sham core level in the ground state, and the screening part is the rest, which is negative where the electrons screen the hole better than at the reference. The final state is the one that an SCF with a closed shell reached, and there are no satellites, widths or intensities. Few atoms lie beside a dilute defect, so a shift doesn't show that its peak could be seen. A small v is a vacancy.", "lab_check": "This method missed its lab check, whose mark was a mean miss of 25%. On 36 shifts of a host's atom with one or two known bonds changed, r²SCAN's mean miss was 0.63 eV, or 56% of the measured shifts' mean size (59% in HSE06 and 52% in PBEsol). Of the 34 that were measured at 0.3 eV or more, it gave 33 the right sign and 1 almost no shift, but it gave the smaller shift of Si–H in silicon the wrong sign. All are lines of O, C, Si, Ge or As, so no metal's line was checked, and none was measured at a lone defect in a bulk crystal. They are of the same bond at a surface, at an interface or in a film, where its strain, screening and charge differ. Our shift was too large in 13 of the 14 where our defect was charged (mostly O–H), and too small in 15 of the 22 where it was neutral. On 6 shifts between two forms of a guest, mostly in heavily doped or implanted samples, r²SCAN's mean miss was 2.55 eV (89%), with every sign right. Most of that miss is from two shifts in SiO₂ between forms of opposite charge, which it made about 2.5 times too large.", "known_error": "In our tests in r²SCAN, a cell about twice as large moved 35 shifts at 16 charged defects by a mean 0.02 eV (1.5% of their mean size) and at most 0.08, and 12 shifts at 6 neutral ones by a mean 0.04 eV (6%) and at most 0.15, at a deep defect in silicon. A cutoff of 600 eV with harder PAW files for the light elements moved 20 shifts by a mean 0.01 eV (0.7%). Like atoms' core levels in the perfect cells differ by up to 0.04 eV, and mostly by under 0.01, so a shift of under 0.1 eV means little. Searching 61 defects again, with three times the random moves, found a lower state at 7 of their 183 stable charges (4%).", "notes": ["With one k-point, atoms that should be alike beside a deep defect in silicon can differ in their places and shifts, and the most shifted of them is the one given. ", "In our tests on a few gas molecules, the frozen core of this PAW file for Si made Si 2p shifts about 10% larger than all-electron ΔSCF's in PySCF with bonds to F or Cl, and about 20% with bonds to O."], "lines": [{"line": "Na 1s", "atom": "Na1", "which": "the defect's own Na", "neighbours_in_r²SCAN": "1 Ga at 2.50 Å and 9 Si at 2.53 to 2.79 Å", "against": "the line of Na_i(+1) in the same crystal", "shift_eV": {"r²SCAN": -0.51, "HSE06": -0.52, "PBEsol": -0.48}, "agreement_between_methods": "The three methods agree on the sign. They span 0.04 eV, or 8% of their mean size.", "parts_in_r²SCAN_eV": {"initial_state": -0.53, "screening": 0.02}, "alignment_and_images_included_in_r²SCAN_eV": -0.22, "reference_sites_in_r²SCAN": [{"neighbours": "10 Si at 2.50 to 2.78 Å"}]}, {"line": "Ga 2p", "atom": "Ga2", "which": "the defect's own Ga", "neighbours_in_r²SCAN": "4 Si at 2.33 to 2.48 Å and 1 Na at 2.50 Å", "against": "the line of Ga_Si(-1) in the same crystal", "shift_eV": {"r²SCAN": 0.57, "HSE06": 0.59, "PBEsol": 0.53}, "agreement_between_methods": "The three methods agree on the sign. They span 0.06 eV, or 11% of their mean size.", "parts_in_r²SCAN_eV": {"initial_state": 0.55, "screening": 0.02}, "alignment_and_images_included_in_r²SCAN_eV": 0.24, "reference_sites_in_r²SCAN": [{"neighbours": "4 Si at 2.38 Å"}]}, {"line": "Si 2p", "atom": "Si5", "which": "the Si whose bonds the defect changes most, or one of several such, which is on or near a site of its own, 2.5 Å from the nearest part of the defect", "neighbours_in_r²SCAN": "3 Si at 2.34 to 2.42 Å, 1 Ga at 2.47 Å and 1 Na at 2.76 Å", "against": "the line of Si in the perfect crystal", "shift_eV": {"r²SCAN": -0.32, "HSE06": -0.33, "PBEsol": -0.28}, "agreement_between_methods": "The three methods agree on the sign. They span 0.05 eV, or 16% of their mean size.", "parts_in_r²SCAN_eV": {"initial_state": -0.27, "screening": -0.05}, "alignment_and_images_included_in_r²SCAN_eV": 0.02, "reference_sites_in_r²SCAN": [{"neighbours": "4 Si at 2.36 Å"}]}], "structure_in_r²SCAN": {"shape": "One Na lies between the sites, with 1 Ga at 2.50 Å and 9 Si at 2.53 to 2.79 Å. One Ga lies on a 4-fold site of Si, with 4 Si at 2.33 to 2.48 Å and 1 Na at 2.50 Å. Those two atoms are 2.50 Å apart.", "largest_force_eV_per_Å": 0.03, "triplet_above_the_closed_shell_at_this_structure_and_k_point_eV": 1.07, "nearest_and_most_shifted_atoms": {"columns": "atom, x, y and z (Å from the defect's middle), and initial-state shift (eV; Ga 2p, Na 1s and Si 2p) from its own site in the perfect crystal, or for one of the defect's own atoms from its reference", "rows": ["Na1 -0.722 0.721 0.722 -0.53", "Ga2 0.722 -0.721 -0.722 +0.55", "Si3 2.065 -2.068 -2.065 -0.38", "Si4 -0.761 0.760 -2.038 -0.27", "Si5 2.038 0.760 0.761 -0.27", "Si6 -0.761 -2.039 0.761 -0.26", "Si7 -2.191 2.192 -0.712 +0.21", "Si8 0.712 2.192 2.191 +0.20", "Si9 -2.193 -0.713 2.193 +0.20", "Si10 -3.513 0.745 0.746 +0.17", "Si11 -0.746 0.745 3.513 +0.17", "Si12 -0.745 3.513 0.745 +0.18", "Si13 3.368 -0.626 -3.368 -0.09", "Si14 3.370 -3.370 -0.627 -0.10", "Si15 0.627 -3.370 -3.370 -0.10", "Si16 3.360 2.122 -0.608 -0.07"]}, "references": {"Ga_Si(-1)": "One Ga lies on a 4-fold site of Si, with 4 Si at 2.38 Å.", "Na_i(+1)": "One Na lies between the sites, with 10 Si at 2.50 to 2.78 Å."}, "primitive_cell_Å": ["0.0000 2.7221 -2.7221", "-2.7221 -2.7221 0.0000", "0.0000 2.7221 2.7221"], "supercell_matrix": [[-3, -6, -3], [-3, 0, 3], [-3, 0, -3]], "nearest_image_Å": 16.3}, "run_times": ["r²SCAN relaxation in VASP, with core levels and a triplet's single point, 3 runs (216 to 217 atoms): 982 to 1,546 s each on 16 vCPUs (AMD EPYC, Intel Xeon).", "r²SCAN relaxation of the perfect cell in VASP, with core levels (216 atoms): 643 s on 16 vCPUs (AMD EPYC).", "r²SCAN single point in VASP, and its Bader charges in critic2 (216 atoms): 1,472 s on 16 vCPUs (AMD EPYC).", "r²SCAN single points without a core hole and with each, in VASP, from a semilocal warm-up, 4 runs (216 to 217 atoms): 578 to 1,676 s each on 16 vCPUs (AMD EPYC, Intel Xeon).", "HSE06 single point without a core hole, in VASP, from a semilocal warm-up, 4 runs (216 to 217 atoms): 1,165 to 2,204 s each on 16 vCPUs (AMD EPYC, Intel Xeon).", "HSE06 single point with a core hole, in VASP, from a semilocal warm-up, 6 runs (216 to 217 atoms): 1,292 to 2,173 s each on 16 vCPUs (AMD EPYC, Intel Xeon).", "PBEsol single points without a core hole and with each, in VASP, from a semilocal warm-up, 4 runs (216 to 217 atoms): 281 to 842 s each on 16 vCPUs (AMD EPYC, Intel Xeon).", "PBEsol single point without a core hole, in VASP, from a semilocal warm-up (216 atoms): 143 s on 16 vCPUs (Intel Xeon)."]}